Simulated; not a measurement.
{"formula": "C6H9BrINO", "space_group": "P2_1/c", "property": "relaxed structure and formation energy", "method": {"name": "r²SCAN+rVV10", "program": "dft", "known_error": "On molecular and organic crystals with hydrogen in our tests, none with a Hubbard U, it put 14 formation energies 0.1 eV per atom below their measured enthalpies, and made volumes 5% too small, on average. Its competing phases and elements may have used any of our builds. Put on one zero, their energies agreed within 0.13 meV per atom in nine of ten, but about one magnetic run in fifty ended in another state."}, "notes": ["The values with spin–orbit coupling rest on a further run, with no atom moved. All the others leave it out.", "The hull is built from a list of measured and predicted phases of these elements, in the same method. Most of those were relaxed by a learned potential and then loosely by DFT, which in a few left the potential's cell as it was.", "The formation energy leaves out zero-point energy, which matters with so much hydrogen, and in our tests those of compounds rich in N–H bonds lay 0.06 to 0.19 eV per atom below their measured enthalpies.", "The cohesive energy is relative to free atoms, and not to free molecules.", "An organic compound can lie far above the hull and still keep, since its bonds change only over high barriers.", "The groups are judged by their atoms' distances, and leave out bonds to metals.", "A label such as C1 counts that element's sites, in the structure's order.", "Our list of phases has no other structure of this formula, so none was compared.", "In a crystal of molecules, the gap in r²SCAN+rVV10 was typically 35 to 45% narrower than by G₀W₀ in our tests."], "values": {"formation_energy_eV_per_atom": -0.257, "energy_above_hull_meV_per_atom": 157, "cohesive_energy_eV_per_atom": 4.35, "band_gap_eV": 3.85, "gap_is_direct": false, "least_direct_gap_eV": 3.9, "density_g_per_cm3": 2.33, "volume_Å3_per_atom": 11.91, "magnetic_order": "none", "formation_energy_with_spin_orbit_eV_per_atom": -0.256, "band_gap_with_spin_orbit_eV": 3.8, "least_direct_gap_with_spin_orbit_eV": 3.85, "covalent_groups_of_non_metals_per_formula_unit": {"C6H7IN": 1, "H2O": 1}, "dimensions_of_bonding": 0, "is_polar": false, "nearest_neighbours_Å": {"H–O": 0.98, "H–N": 1.04, "C–H": 1.08, "C–C": 1.39, "C–I": 2.11, "H–Br": 2.27}, "neighbours": {"C1, C3, C5 and C6": "1 H at 1.08 Å and 2 C at 1.39 Å (C–C–C 120 to 121°)", "C2": "2 C at 1.39 Å and 1 N at 1.45 Å", "C4": "2 C at 1.39 Å (119° apart) and 1 I at 2.11 Å", "H1, H5, H8 and H9": "1 C at 1.08 Å", "H2": "1 N at 1.06 Å, facing 1 O at 1.65 Å (N–H···O 178°)", "H3 and H4": "1 N at 1.04 Å, facing 1 Br at 2.27 to 2.39 Å (N–H···Br 156 to 168°)", "H6 and H7": "1 O at 0.98 Å, facing 1 Br at 2.30 to 2.37 Å (O–H···Br 168 to 171°)", "O": "2 H at 0.98 Å (103° apart)", "N": "3 H (2 at 1.04 and 1 at 1.06 Å) and 1 C at 1.45 Å", "I": "1 C at 2.11 Å", "Br": "2 H at 2.27 and 2.30 Å (81° apart)"}, "lowest_mixture_of_other_formulas": [{"formula": "C", "share_of_atoms": 0.281}, {"formula": "NH4Br", "space_group": "P-43m", "share_of_atoms": 0.21, "formation_energy_eV_per_atom": -0.6, "structure_is_from": "the Materials Project"}, {"formula": "(H3O)Br·2H2O", "space_group": "Cc", "share_of_atoms": 0.193, "formation_energy_eV_per_atom": -0.978, "structure_is_from": "the Materials Project"}, {"formula": "CH4", "space_group": "I-43m", "share_of_atoms": 0.175, "formation_energy_eV_per_atom": -0.258, "structure_is_from": "the Materials Project"}, {"formula": "NH4I3", "space_group": "Pnma", "share_of_atoms": 0.14, "formation_energy_eV_per_atom": -0.387, "structure_is_from": "the Materials Project"}], "energy_above_that_mixture_meV_per_atom": 157}, "measured": ["Measured at 200 K: a = 7.829 Å, b = 6.781 Å, c = 19.089 Å and β = 111.54° (Attrell et al., Crystal Growth & Design, 2012; COD 4510850). The relaxed volume is 4.0% smaller. In the measured cell, the relaxed fractional coordinates put every atom but H within 0.17 Å of its measured place, and every H within 0.31 Å. A measured place of H is often rough, above all where it was found with X-rays, which hardly see H and put it too near the atom that it is bonded to.", "Measured: volume 12.40 Å³/atom (200 K, diffraction)."], "structure": {"cell": {"a": 7.579, "b": 6.74, "c": 18.75, "beta": 109.15}, "sites": [["C", "4e", 0.1254, 0.2058, 0.4773], ["C", "4e", 0.126, 0.056, 0.4266], ["C", "4e", 0.234, 0.1868, 0.5526], ["C", "4e", 0.2347, 0.6132, 0.9504], ["C", "4e", 0.3408, 0.0171, 0.5769], ["C", "4e", 0.3417, 0.6329, 0.0261], ["H", "4e", 0.0383, 0.1649, 0.9573], ["H", "4e", 0.0881, 0.6966, 0.1578], ["H", "4e", 0.0594, 0.0426, 0.6768], ["H", "4e", 0.0968, 0.1268, 0.3164], ["H", "4e", 0.2355, 0.1952, 0.0921], ["H", "4e", 0.2441, 0.5129, 0.6961], ["H", "4e", 0.3744, 0.6698, 0.6815], ["H", "4e", 0.4264, 0.0018, 0.6357], ["H", "4e", 0.4268, 0.7641, 0.0453], ["O", "4e", 0.2442, 0.6273, 0.6641], ["N", "4e", 0.0127, 0.0837, 0.348], ["I", "4e", 0.2451, 0.6597, 0.3746], ["Br", "4e", 0.2998, 0.2267, 0.7669]], "relaxed_in": "r²SCAN+rVV10", "before_relaxation": {"source": "a measured one from the Crystallography Open Database", "space_group": "P2_1/c", "cell": {"a": 7.829, "b": 6.781, "c": 19.089, "beta": 111.54}, "sites": [["C", "4e", 0.1192, 0.2096, 0.4768], ["C", "4e", 0.1235, 0.0613, 0.4278], ["C", "4e", 0.227, 0.1939, 0.5526], ["C", "4e", 0.2336, 0.6038, 0.9532], ["C", "4e", 0.3364, 0.0292, 0.5786], ["C", "4e", 0.3407, 0.6198, 0.0296], ["H", "4e", 0.0429, 0.1783, 0.9587], ["H", "4e", 0.0521, 0.7015, 0.159], ["H", "4e", 0.0702, 0.0162, 0.6676], ["H", "4e", 0.0843, 0.0868, 0.3204], ["H", "4e", 0.2258, 0.2043, 0.0866], ["H", "4e", 0.2386, 0.5262, 0.6999], ["H", "4e", 0.3891, 0.6796, 0.6937], ["H", "4e", 0.4094, 0.0182, 0.6306], ["H", "4e", 0.4163, 0.7322, 0.048], ["O", "4e", 0.2541, 0.6311, 0.673], ["N", "4e", 0.0107, 0.0857, 0.3478], ["I", "4e", 0.2448, 0.6684, 0.3804], ["Br", "4e", 0.2898, 0.2229, 0.7718]]}}, "notes_on_the_results": {"notes": ["DFT reaches this structure both by itself and after a learned potential has taken the relaxation's first steps. No distortion of lower symmetry was looked for, except any that an order of spins or orbitals brings, so the crystal may be unstable against one.", "The strongest bonds, judged by their lengths, form separate C₆H₇NI and H₂O groups and single Br atoms, and the shortest contact between those is H–O at 1.65 Å. Between atoms other than H it is O–N at 2.71 Å.", "The formation energy is relative to graphite, H₂ molecules, O₂ molecules, N₂ molecules, solid I₂ and solid Br₂.", "The relaxed crystal is itself among the listed phases, and the Materials Project or the COD lists a sample in its space group.", "No moments survive from a start with parallel spins.", "The band gap is indirect, from the zone-boundary point k = (0.5, 0, 0) to the zone-boundary point k = (0.5, 0.5, 0). The least direct gap lies at a point near k = (0.5, 0.41, 0). Here k is in the reciprocal axes of the conventional cell."]}, "run_times": {"relaxation_and_ground_state": ["The learned potential PET-MAD, first guess at the structure, which DFT may not use (76 atoms): 45 s on 4 vCPUs (AMD EPYC).", "r²SCAN+rVV10 single point, 3 runs (76 atoms): from 14 s (9 k-points) to 30 s (12 k-points, spin-polarised) on 16 vCPUs (Intel Xeon), summing to 73 s.", "r²SCAN+rVV10 relaxation, 5 runs (76 atoms): from 20 s (12 k-points, 2 steps) to 88 s (12 k-points, 12 steps) on 16 vCPUs (Intel Xeon), summing to 3.3 min.", "r²SCAN+rVV10 single point with band energies, 3 runs (76 atoms, 12 k-points): from 22 s (bands at 10 k-points) to 66 s (bands at 41 k-points) on 16 vCPUs (Intel Xeon), summing to 2.1 min.", "r²SCAN+rVV10+SOC single point with band energies (76 atoms, 9 k-points, bands at 16 k-points): 52 s on 16 vCPUs (Intel Xeon).", "Together these used 2.0 vCPU-hours."]}}